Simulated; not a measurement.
{"capacitor": "A film of polar (Pca2₁) ZrO₂ (001), 8 cation planes thick, at the polar bulk's lattice, between O-ended RuO₂(100) electrodes, polarised upwards, with one O moved from the film's outermost layer into the electrode at the top face", "model": "It's a periodic stack at 0 K, which starts as one domain with abrupt, coherent interfaces, though the search may move their outermost anions. One slab of the electrode joins the film's top to the next image's bottom, which shorts the capacitor. The cell's area is 80.0 Å², each plane has 6 of the film's cations, and the electrodes are strained onto it. Unless a change is named, the film starts stoichiometric, with each face ending in half of a plane of O, one for each outermost cation. Polarisation is counted from the cubic fluorite's, with every O kept between its two planes of cations.", "method": "Plane-wave PAW DFT in VASP 6.6.1 at 520 eV, with 2 irreducible k-points, Gaussian smearing of 0.15 eV and no spin. For each face the learned potential PET-MAD proposed structures, from a basin-hopping search of the registry and the outermost atoms' places, at one orientation of the electrode. Where it found several low ones, they were ranked by three DFT steps each, in a film of 6 cation planes whose middle was held as in the bulk. The whole stack's atoms and its third cell vector were then relaxed in r²SCAN+rVV10, with PET-MAD proposing the steps. Every other method is a single point on that structure. In that relaxed stack PET-MAD tried 18 anions to take and 24 places for the atom. After three DFT steps its best starts had 0.00 eV, -0.68 eV (where the defect left its sort of site) and 0.00 eV over the one that was relaxed in r²SCAN+rVV10, as a neutral cell. The defect repeats every 80 Å² (1.3×10¹⁴ cm⁻²), with its nearest image 5.3 Å away. A defect can trade electrons with the electrodes, and a charged one is then a sheet of charge, which can cost more than a dilute one would. No atom enters or leaves the cell. Where atoms took each other's sites, the defect is given where it ended. The emptied site is carried with the cation planes beside it. The bands' shifts are those of the electrostatic potential at the cations. A barrier is the distance from the Fermi level to the film's band edge, extrapolated to its outermost cations along the straight line of the electrostatic potential at its middle's atoms, whose slope is the field. In a polar (001) fluorite that line is fitted with a tail from each face, which falls to 31% a plane, so its field is the one that the middle would have without the faces' distortions. r²SCAN+rVV10's edges are those of a crystal that repeats the film's middle, on a Γ-centred mesh and without spin–orbit coupling. A layer's offset is null where it lacks a fifth or more of the bulk's anions. The outermost layer has the O on both sides of the outermost cations.", "known_errors": "Against measurements of which electrode takes more oxygen from Hf₀.₅Zr₀.₅O₂, three of four pairs are in the right order, which just misses our mark. TiN rightly comes before RuO₂, Mo and Pt, but W wrongly comes after Pt, by 0.3 eV (9%). Faces of nearly the same energy can have very different barriers, and the search can miss a lower one. Between HfO₂, Hf₀.₅Zr₀.₅O₂ and ZrO₂ on one electrode, beyond the usual shift between those films, 30% of the barriers differed by over 0.25 eV (14% of their mean), and the worst by 2.5 eV, which can reverse the change on switching. So such a difference may come from the face that was found, and not from the film or electrode.", "numerical_checks": "The relaxation took 7 DFT points, and left a largest force of 0.025 eV/Å. A single point with spin ended with moments of up to 1.24 µB, on Ru, and an energy 1.155 eV a cell lower.", "doubts": ["In the capacitor that it's compared with, spin moves r²SCAN+rVV10's barriers by up to 0.109 eV (2.5% of its gap), and the voltage across the film from 0.061 to 0.059 V (by 4%).", "Some of these results are doubtful; see the notes after them."], "the_film's_bulk": {"lattice": "stress-free", "atoms_in_its_cell": 12, "that_cell's_r²SCAN+rVV10_edges_A": [5.269, 5.059, 5.081], "angles_deg": [90.0, 90.0, 90.0], "gaps_eV": {"r²SCAN+rVV10": 4.39, "PBEsol": 3.83, "LDA": 3.79, "RPBE": 3.93, "TASK": 5.1, "HSE06": 5.53}, "the_polar_phase's_r²SCAN+rVV10_polarisation_across_the_film_uC_per_cm2": 54.3, "its_PBEsol_optical_permittivity": 5.43}, "the_electrodes": {"crystal": "rutile RuO₂", "face": "O-ended RuO₂(100)", "r²SCAN+rVV10_bulk_a_b_c_A": [4.474, 4.474, 3.113], "principal_strains_to_fit_the_film_percent": [-0.8, -3.5], "atomic_planes": 15, "atoms_in_its_first_plane": {"O": 6}}, "energy_to_make_it_eV": {"r²SCAN+rVV10": 4.46, "PBEsol": 4.24, "LDA": 4.29, "RPBE": 4.37, "the_methods_agree_in_sign": "yes", "PBEsol_on_a_finer_k-mesh": 4.21, "r²SCAN+rVV10_with_spin": 4.87}, "without_the_defect": {"outcome": "Its middle turned into the tetragonal phase.", "r²SCAN+rVV10_barriers_at_the_bottom_and_top_eV": {"for_electrons": [2.75, 2.81], "for_holes": [1.88, 1.82]}, "r²SCAN+rVV10_upward_field_MV_per_cm": 0.3}, "r²SCAN+rVV10_surroundings": {"the_emptied_site": {"height_above_the_bottom_cation_plane_A": 18.86, "its_nearest_atoms_before_A": "Ru 2.01; Zr 2.09; Zr 2.14; O 2.50; O 2.66; O 2.70; O 2.73; O 2.76", "and_after_A": "Zr 2.12; O 2.19; Ru 2.28; O 2.37; O 2.44; O 2.60; O 2.79; O 2.79"}, "the_moved_or_added_atom": {"height_above_the_bottom_cation_plane_A": 22.3, "its_nearest_atoms_A": "Ru 1.88; Ru 1.90; O 2.15; O 2.18; O 2.22; O 2.37; O 2.49; O 2.54", "Bader_charge_e": -0.65, "depth_past_the_electrode's_first_plane_of_metal_A": 1.93}, "electrons_that_the_electrode's_own_atoms_gain_at_the_bottom_and_top_by_Bader": [0.07, 0.06], "cation_planes_from_the_bottom": {"height_A": [0.0, 2.47, 5.04, 7.57, 10.11, 12.64, 15.24, 17.7], "cations'_offset_above_their_layer's_anions_A": [null, -0.04, -0.01, -0.01, -0.01, -0.02, 0.03, null], "that_offset_in_the_bulk_A": [0.29, 0.29, 0.29, 0.29, 0.29, 0.29, 0.29, 0.29], "states_at_the_Fermi_level_per_eV_and_cation": [0.034, 0.0017, 0.00015, 1.6e-05, 1.5e-05, 0.00016, 0.0017, 0.033], "cations'_mean_Bader_charge_e": [2.66, 2.68, 2.68, 2.68, 2.68, 2.68, 2.68, 2.63], "that_offset_without_the_defect_A": [null, -0.01, 0.01, 0.01, 0.01, 0.01, 0.05, null], "the_defect's_shift_of_the_bands_against_the_Fermi_level_eV": [-0.06, -0.11, -0.14, -0.16, -0.18, -0.17, -0.17, -0.13]}}, "r²SCAN+rVV10_structure": {"formula": "O156Zr48Ru30", "cell_A": [[5.269, 0.0, 0.0], [0.0, 15.177, 0.0], [2.094, 3.986, 32.167]], "only_these_atoms_are_printed": "those within 4.5 Å of the defect", "the_emptied_site_x_y_z_A": [1.78, 8.8, 18.86], "atoms_x_y_z_A": "Zr 2.22 7.78 15.39; Zr 4.86 10.07 15.40; O 1.00 11.46 16.21; O 3.43 6.39 16.45; O 0.82 6.37 16.47; O 3.59 11.56 16.61; O 3.60 8.98 16.75; O 0.99 8.91 16.82; Zr 2.18 10.48 17.63; Zr 4.79 7.45 17.68; Zr 2.24 5.28 17.91; O 0.36 4.16 18.65; O 0.56 11.31 18.73; O 3.70 6.41 19.00; O 1.04 6.56 19.10; O 2.99 11.27 19.34; O 4.51 8.71 19.42; Ru 1.43 12.26 20.28; Ru 1.13 4.64 20.35; Ru 3.13 9.62 20.50; Ru 4.88 7.07 20.55; O 4.69 5.12 21.03; O 1.03 8.36 21.14; O 1.33 2.89 21.15; O 1.64 10.63 21.26; O 3.37 7.91 21.45; O 4.23 10.59 21.67; O 3.95 2.80 21.76; O 2.17 5.33 21.78; O 0.19 6.76 22.30; Ru 0.50 9.78 22.55; Ru 2.02 7.19 22.63; Ru 3.73 4.55 22.65; O 2.02 8.98 23.47; O 0.12 3.89 23.49; O 3.51 6.32 23.57; O 4.67 8.91 23.94; O 2.76 3.86 24.15; O 1.08 6.40 24.26; Ru 4.69 7.15 24.92; Ru 1.15 4.60 24.99; O 3.11 7.93 25.73; O 4.80 5.38 25.84; O 0.49 7.96 26.29"}, "notes_on_the_results": {"doubts": ["In the capacitor that it's compared with, the film didn't keep its starting state throughout.", "Spin moves one of its differences of energy by 0.41 eV a cell (by 9%), as is shown beside it."]}, "run_times": ["r²SCAN+rVV10 relaxation of the film's bulk crystal in VASP (12 atoms): 608 s on 32 vCPUs (AMD EPYC).", "r²SCAN+rVV10, PBEsol, LDA, RPBE, TASK band edges of the film's bulk crystal in VASP (12 atoms): 92 s on 32 vCPUs (AMD EPYC).", "HSE06 band edges of the film's bulk crystal in VASP (12 atoms): 2,387 s on 32 vCPUs (AMD EPYC).", "r²SCAN+rVV10 Berry phases and PBEsol optical permittivity of the film's bulk crystal in VASP (12 atoms): 736 s on 32 vCPUs (AMD EPYC).", "r²SCAN+rVV10 relaxation of an electrode's bulk crystal in VASP (6 atoms): 665 s on 16 vCPUs (AMD EPYC).", "search for an interface's structure with the learned potential PET-MAD, 2 runs (162 atoms): 970 to 1,136 s each on 32 vCPUs (AMD EPYC, Intel Xeon).", "first relaxation of a capacitor with the learned potential PET-MAD, 8 runs (198 to 234 atoms): 18 to 22 s each on 8 vCPUs (AMD EPYC).", "r²SCAN+rVV10 relaxation of a capacitor in VASP, with steps from PET-MAD, 15 runs (198 to 234 atoms): 1,882 to 9,900 s each on 32 vCPUs (AMD EPYC, Intel Xeon).", "search for a defect's site with the learned potential PET-MAD (234 atoms): 482 s on 32 vCPUs (AMD EPYC).", "r²SCAN+rVV10 single point of a capacitor in VASP, with Bader charges by critic2, 2 runs (234 atoms): 2,567 to 2,902 s each on 32 vCPUs (AMD EPYC).", "PBEsol, LDA, RPBE single points of a capacitor in VASP, 2 runs (234 atoms): 2,632 to 3,019 s each on 32 vCPUs (AMD EPYC).", "PBEsol single point of a capacitor in VASP, 2 runs (234 atoms): 1,821 to 2,661 s each on 32 vCPUs (AMD EPYC, Intel Xeon).", "r²SCAN+rVV10 single point of a capacitor with spin in VASP, 2 runs (234 atoms): 3,502 to 4,303 s each on 32 vCPUs (Intel Xeon).", "TASK single point of a capacitor in VASP (234 atoms): 2,090 s on 32 vCPUs (Intel Xeon).", "r²SCAN+rVV10 band edges and Berry phase of a crystal that repeats the film's middle in VASP (12 atoms): 183 s on 32 vCPUs (AMD EPYC)."]}